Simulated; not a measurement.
{"formula": "NaLuGeO4", "space_group": "Pnma", "property": "effective masses", "method": {"name": "r²SCAN without spin–orbit coupling or phonons, as the bare bands' conductivity masses, averaged over each edge's carriers at 300 K", "program": "The DFT code and BoltzTraP2 26.3.1", "known_error": "We have no test on bands as narrow as its holes', whose masses depend strongly on the functional, and whose real carriers often hop as small polarons, while in our tests the electrons' masses of 12 semiconductors were 8% off HSE06's."}, "notes": ["A carrier's mass is the harmonic mean over directions.", "The distance to the next band is the least at one k-point, among the states within 0.1 eV of the edge.", "r²SCAN puts lutetium's filled 4f level too high, so it may form the valence top here or mix into it, where a real crystal's doesn't.", "Coordinates of k are in the reciprocal axes of the conventional cell.", "The remaining notes are on the crystal's structure and ground state.", "The gap in r²SCAN is typically 20 to 30% too narrow, by our tests."], "caution": "Some of these results are doubtful; see the notes after them.", "structure": {"cell": {"a": 11.248, "b": 6.337, "c": 5.233}, "sites": [["Na", "4a", 0, 0, 0], ["Lu", "4c", 0.2233, 0.25, 0.4957], ["Ge", "4c", 0.4023, 0.25, 0.0531], ["O", "4c", 0.047, 0.25, 0.3278], ["O", "4c", 0.3891, 0.25, 0.7245], ["O", "8d", 0.1753, 0.5401, 0.7092]], "relaxed_in": "r²SCAN", "starting_structure": "a calculated one from the Materials Project"}, "values": {"electron_mass_mₑ": 0.43, "electron_masses_by_direction_mₑ": {"along a": 0.41, "along c": 0.44, "along b": 0.44}, "electron_density_of_states_mass_mₑ": 0.42, "effective_density_of_conduction_states_at_300_K_per_cm3": 6.9e+18, "conduction_bottom_at": "Γ", "distance_to_the_next_conduction_band_eV": 1.24, "hole_mass_mₑ": 4.3, "hole_masses_by_direction_mₑ": {"along b": 2.3, "along c": 6.0, "along a": 11}, "hole_density_of_states_mass_mₑ": 5.8, "effective_density_of_valence_states_at_300_K_per_cm3": 3.5e+20, "valence_top_at": "Γ", "distance_to_the_next_valence_band_eV": 0.0}, "ground_state": {"method": "r²SCAN", "program": "dft", "energy_above_hull_meV_per_atom": 0, "magnetic_order": "none"}, "notes_on_the_results": {"notes": ["HSE06 puts the valence top at zone-boundary point k = (0.5, 0, 0.5), so the holes' masses may differ from these."]}, "run_times": {"this_property": ["r²SCAN single point with band energies, 6 runs (28 atoms, 24 k-points): from 11 s (bands at 29 k-points) to 41 s (bands at 320 k-points) on 16 vCPUs (AMD EPYC), summing to 2.6 min.", "r²SCAN single point with band energies (28 atoms, 24 k-points, bands at 1 k-point): 15 s on 4 vCPUs (AMD EPYC).", "BoltzTraP2, band interpolation and Boltzmann transport (28 atoms, 9 bands, 426 irreducible k-points): 11 s on 4 vCPUs (Intel Xeon).", "Together these used 44 vCPU-minutes."]}}